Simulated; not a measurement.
{"material": "A free film of rutile (P4₂/mnm) GeO2 with (110) faces, 6 layers of cations thick, in a 2×1 cell, at its crystal's own lattice, bare, doped with 1 × (1 Si for Ge) in the cell", "series": ["A free film of rutile (P4₂/mnm) GeO2 with (110) faces, 6 layers of cations thick, in a 2×1 cell, at its crystal's own lattice, bare, doped with 1 × (a dopant's neutral group) in the cell. What changes is the dopant.", "A free film of a compound in the phase rutile (P4₂/mnm) with (110) faces, 6 layers of cations thick, in a 2×1 cell, at its crystal's own lattice, bare, doped with 1 × (1 Si for the host's cation) in the cell. What changes is the compound."], "method": "Plane-wave PAW DFT in VASP 6.6.1, with static nuclei and a 600 eV cutoff, on a neutral periodic film of Ge23SiO48 with 14 Å of vacuum and a dipole correction. It was cut from the crystal's r²SCAN+rVV10 structure (indexed on a cell of 4.404, 4.404 and 2.875 Å at 90.0°, 90.0° and 90.0°), with a face of 5.749 × 6.228 Å at 90.0°. Energies are on a 3×3 k-mesh. Levels are on a 3×4 one with Γ, which can miss a band's edge, and so are HSE06's energies, as differences from r²SCAN+rVV10's. One-shot HSE06 is HSE06's energy and levels on r²SCAN+rVV10's orbitals, without self-consistency. There is no vibrational energy, substrate or electrode. The cell has 24 cation sites, 4 in each layer, so the dopants aren't dilute. At each depth the learned potential PET-MAD, with an electrostatic term of ours, searched their sites and surroundings, from the undoped film's r²SCAN+rVV10 structure. The dopants stay in the named layers of cations, or for an anion beside them, and anything that only balances their charge may lie about a layer further. The middle is only 2 layers under a face's, so it isn't the bulk. It is both central layers, which dopants may share, so the sign of the vacuum's step there can depend on which the search took. r²SCAN+rVV10 relaxed the lowest few, with every atom free and steps from PET-MAD, and the other functionals' values are single points on the lowest that keeps the phase, or failing that the lowest. For the solution energy the undoped film takes up 1 cation of α-cristobalite and gives off 1 cation of rutile GeO2. By our own mark, a doped film keeps its phase if the bonds of the half of its cations that lie furthest from the dopants are, as vectors, within 0.16 Å of the undoped film's on average.", "known_errors": ["r²SCAN+rVV10's segregation energies, against 4 estimated from annealed surfaces (Y in ZrO2 and Al2O3, Ca in MgO and Mg in Al2O3): 143% off on average (our mark is 50%), and 3 are too large in size; 4 of 4 have the right sign. This missed our marks. Their trends across dopants, and the solution energies, are unchecked.", "The crystals' ionisation energies in HSE06, one-shot or self-consistent, against 9 from photoemission on oxides and GaN: 7% off on average (our mark is 10%), and 3 are too large in size; the changes between them are 71% off (mark 50%), and 24 of 27 go the right way. This missed our marks.", "A search with twice the effort, from another seed, found a lower form, by over 0.05 eV a cell, in 3 of 35 of the dopants' depths that keep their phase. The largest gain was 1.05 eV a cell, or 70% of their mean solution energy.", "In PBEsol, Quantum ESPRESSO's energies for each area differ from VASP's by 1.1% on average, in 82 of our bare films.", "On average over the 15 of our bare GeO2 films that had both, one-shot HSE06 differs from self-consistent HSE06 by 0.5% in the energy for each area, +0.01 eV (+0.1%) in the ionisation energy and -0.02 eV (-0.6%) in the gap.", "A dopant's own empty level may be further off. One-shot gaps are wider than self-consistent ones by 10% in TiO2, 32% in CeO2, and within 5% of them in our other compounds that had both.", "A doped film often has several nearly tied forms, and which is lowest can change the vacuum's step by 1 eV, or as much as its whole size."], "thickness_at_the_crystal's_density_nm": 1.87, "segregation_energy_eV_per_Si": {"about": "The film's energy with the dopants there, over that with them in its middle.", "in the top layer": {"r²SCAN+rVV10": 0.117, "r²SCAN": 0.124, "PBEsol": 0.208, "LDA": 0.192, "one-shot HSE06": 0.154, "methods_agree_on_the_sign": "yes"}, "in the second layer": {"r²SCAN+rVV10": -0.054, "r²SCAN": -0.057, "PBEsol": -0.055, "LDA": -0.04, "one-shot HSE06": -0.045, "methods_agree_on_the_sign": "yes"}}, "about_the_edges": "Against the vacuum beside each face. The film's own edges are its last filled and first empty levels, wherever in the film they lie.", "the_undoped_film's_own_edges_eV": {"r²SCAN+rVV10": {"top": {"ionisation_energy": 8.2, "electron_affinity": 6.05}, "bottom": {"ionisation_energy": 8.2, "electron_affinity": 6.05}, "gap": 2.15}, "one-shot HSE06": {"top": {"ionisation_energy": 9.08, "electron_affinity": 5.75}, "bottom": {"ionisation_energy": 9.08, "electron_affinity": 5.74}, "gap": 3.34}}, "about_the_sites": "Coordinations are Hoppe's effective ones, with their weighted bond lengths, and charges are Bader's.", "with_the_dopants": {"in the top layer": {"search": "PET-MAD relaxed 175 starts, of which 0 left the phase, and r²SCAN+rVV10 relaxed 2. Of PET-MAD's starts, 1 came from the forms that like dopants or hosts take. The others ended +0.04 eV from this one.", "r²SCAN+rVV10_change_in_the_bonds_far_from_them_A": 0.0, "that_change_in_each_layer_from_the_top_A": [0.06, 0.01, 0.01, 0.0, 0.0, 0.0], "solution_energy_eV_per_Si": {"r²SCAN+rVV10": 0.655, "r²SCAN": 0.814, "PBEsol": 0.6, "LDA": 0.452, "one-shot HSE06": 0.994, "methods_agree_on_the_sign": "yes"}, "change_from_the_undoped_film_in_the_top's_vacuum_over_the_bottom's_eV": {"r²SCAN+rVV10": 0.12, "r²SCAN": 0.12, "PBEsol": 0.13, "LDA": 0.12}, "the_film's_own_edges_eV": {"r²SCAN+rVV10": {"top": {"ionisation_energy": 8.16, "electron_affinity": 6.14}, "bottom": {"ionisation_energy": 8.04, "electron_affinity": 6.01}, "gap": 2.03}, "one-shot HSE06": {"top": {"ionisation_energy": 9.05, "electron_affinity": 5.83}, "bottom": {"ionisation_energy": 8.93, "electron_affinity": 5.7}, "gap": 3.22}}, "r²SCAN+rVV10_sites": [{"what": "Si", "depth_under_the_top_layer_A": 0.22, "coordination": 4.9, "bond_A": 1.762, "bader_charge_e": 3.21}]}, "in the second layer": {"search": "PET-MAD relaxed 175 starts, of which 0 left the phase, and r²SCAN+rVV10 relaxed 2. Of PET-MAD's starts, 1 came from the forms that like dopants or hosts take. The others ended +0.16 eV from this one.", "r²SCAN+rVV10_change_in_the_bonds_far_from_them_A": 0.0, "that_change_in_each_layer_from_the_top_A": [0.03, 0.05, 0.02, 0.01, 0.0, 0.0], "solution_energy_eV_per_Si": {"r²SCAN+rVV10": 0.484, "r²SCAN": 0.632, "PBEsol": 0.337, "LDA": 0.22, "one-shot HSE06": 0.796, "methods_agree_on_the_sign": "yes"}, "change_from_the_undoped_film_in_the_top's_vacuum_over_the_bottom's_eV": {"r²SCAN+rVV10": 0.06, "r²SCAN": 0.06, "PBEsol": 0.06, "LDA": 0.06}, "the_film's_own_edges_eV": {"r²SCAN+rVV10": {"top": {"ionisation_energy": 8.25, "electron_affinity": 6.06}, "bottom": {"ionisation_energy": 8.19, "electron_affinity": 5.99}, "gap": 2.2}, "one-shot HSE06": {"top": {"ionisation_energy": 9.14, "electron_affinity": 5.75}, "bottom": {"ionisation_energy": 9.07, "electron_affinity": 5.68}, "gap": 3.39}}, "r²SCAN+rVV10_sites": [{"what": "Si", "depth_under_the_top_layer_A": 3.18, "coordination": 5.9, "bond_A": 1.806, "bader_charge_e": 3.26}]}, "in the middle": {"search": "PET-MAD relaxed 175 starts, of which 0 left the phase, and r²SCAN+rVV10 relaxed 2. Of PET-MAD's starts, 1 came from the forms that like dopants or hosts take. The others ended +0.05 eV from this one.", "r²SCAN+rVV10_change_in_the_bonds_far_from_them_A": 0.01, "that_change_in_each_layer_from_the_top_A": [0.0, 0.0, 0.01, 0.05, 0.01, 0.01], "solution_energy_eV_per_Si": {"r²SCAN+rVV10": 0.538, "r²SCAN": 0.69, "PBEsol": 0.392, "LDA": 0.26, "one-shot HSE06": 0.84, "methods_agree_on_the_sign": "yes"}, "change_from_the_undoped_film_in_the_top's_vacuum_over_the_bottom's_eV": {"r²SCAN+rVV10": -0.05, "r²SCAN": -0.05, "PBEsol": -0.05, "LDA": -0.05}, "the_film's_own_edges_eV": {"r²SCAN+rVV10": {"top": {"ionisation_energy": 8.19, "electron_affinity": 5.97}, "bottom": {"ionisation_energy": 8.24, "electron_affinity": 6.02}, "gap": 2.22}, "one-shot HSE06": {"top": {"ionisation_energy": 9.07, "electron_affinity": 5.66}, "bottom": {"ionisation_energy": 9.12, "electron_affinity": 5.72}, "gap": 3.4}}, "r²SCAN+rVV10_sites": [{"what": "Si", "depth_under_the_top_layer_A": 9.29, "coordination": 6.0, "bond_A": 1.814, "bader_charge_e": 3.26}]}}, "r²SCAN+rVV10_structure_with_the_dopants_in_the_second_layer": {"cell_A": [[5.749, 0.0, 0.0], [0.0, 6.228, 0.0], [0.0, 0.0, 32.1]], "fractional_positions": {"O": "0.0010 0.9982 0.7817; 0.4987 0.9982 0.7817; 0.7498 0.6842 0.7465; 0.7498 0.3124 0.7465; 0.2498 0.3128 0.7446; 0.2498 0.6838 0.7446; 0.9984 0.9983 0.7056; 0.5011 0.9983 0.7056; 0.9872 0.4985 0.6802; 0.5123 0.4985 0.6802; 0.2497 0.1961 0.6456; 0.2497 0.8009 0.6456; 0.7497 0.2022 0.6454; 0.7497 0.7947 0.6454; 0.9864 0.4985 0.6079; 0.5131 0.4984 0.6079; 0.5007 0.9988 0.5876; 0.9988 0.9988 0.5876; 0.2497 0.6919 0.5499; 0.2497 0.3057 0.5499; 0.7497 0.6936 0.5481; 0.7497 0.3041 0.5481; 0.4984 0.9988 0.5122; 0.0010 0.9988 0.5122; 0.0008 0.4988 0.4891; 0.4987 0.4988 0.4891; 0.7497 0.1927 0.4525; 0.7498 0.8050 0.4525; 0.2497 0.8049 0.4523; 0.2497 0.1928 0.4523; 0.5000 0.4987 0.4134; 0.9994 0.4987 0.4134; 0.9995 0.9987 0.3939; 0.4998 0.9987 0.3939; 0.2497 0.6953 0.3549; 0.2497 0.3021 0.3549; 0.7497 0.6954 0.3549; 0.7497 0.3021 0.3549; 0.4996 0.9987 0.3187; 0.9997 0.9987 0.3187; 0.4996 0.4989 0.2944; 0.9997 0.4989 0.2944; 0.7496 0.1847 0.2538; 0.2496 0.1847 0.2538; 0.7496 0.8133 0.2538; 0.2496 0.8133 0.2537; 0.4995 0.4989 0.2183; 0.9995 0.4989 0.2183", "Ge": "0.7498 0.9984 0.7486; 0.2498 0.9984 0.7481; 0.9983 0.4983 0.7364; 0.5014 0.4984 0.7364; 0.9971 0.9985 0.6480; 0.5023 0.9985 0.6480; 0.2498 0.4985 0.6425; 0.2497 0.9989 0.5505; 0.7497 0.9989 0.5500; 0.9985 0.4988 0.5480; 0.5010 0.4989 0.5480; 0.4996 0.9989 0.4535; 0.9999 0.9989 0.4535; 0.7497 0.4989 0.4510; 0.2497 0.4989 0.4508; 0.2497 0.9988 0.3575; 0.7497 0.9988 0.3574; 0.4997 0.4988 0.3524; 0.9996 0.4988 0.3524; 0.9996 0.9991 0.2626; 0.4996 0.9991 0.2626; 0.7495 0.4991 0.2517; 0.2495 0.4991 0.2517", "Si": "0.7498 0.4985 0.6433"}}, "run_times": ["a crystal's r²SCAN+rVV10 relaxation in VASP, with steps from PET-MAD, 2 runs (6 to 12 atoms): 347 to 489 s each on 16 vCPUs (AMD EPYC).", "a search of the faces with the learned potential PET-MAD, 4 runs (36 to 72 atoms): 103 to 192 s each on 16 vCPUs (AMD EPYC, Intel Xeon).", "a film's r²SCAN+rVV10 relaxation in VASP, with steps from PET-MAD (36 atoms): 1,713 s on 16 vCPUs (AMD EPYC).", "a film's r²SCAN+rVV10 relaxation in VASP, with steps from PET-MAD, 12 runs (72 atoms): 1,023 to 2,791 s each on 32 vCPUs (AMD EPYC, Intel Xeon).", "a search of the dopants' sites with the learned potential PET-MAD, 6 runs (72 atoms): 71 to 103 s each on 32 vCPUs (AMD EPYC, Intel Xeon).", "a search of the dopants' sites with the learned potential PET-MAD, 3 runs (72 atoms): 15 to 22 s each on 8 vCPUs (AMD EPYC, Intel Xeon).", "a film's single points in VASP, in r²SCAN+rVV10, r²SCAN, PBEsol and the LDA, with Bader's charges by critic2, 4 runs (72 atoms): 1,592 to 2,665 s each on 32 vCPUs (AMD EPYC, Intel Xeon).", "a film's one-shot HSE06 single point in VASP, after one in r²SCAN+rVV10, 4 runs (72 atoms): 2,302 to 3,323 s each on 32 vCPUs (AMD EPYC, Intel Xeon).", "a crystal's single points in VASP, in r²SCAN+rVV10, r²SCAN, PBEsol and the LDA, with Bader's charges by critic2 (12 atoms): 456 s on 8 vCPUs (AMD EPYC).", "a crystal's one-shot HSE06 single point in VASP, after one in r²SCAN+rVV10, 3 runs (6 to 12 atoms): 264 to 627 s each on 16 vCPUs (AMD EPYC, Intel Xeon).", "a crystal's single points in VASP, in r²SCAN+rVV10, r²SCAN, PBEsol and the LDA, with Bader's charges by critic2, 2 runs (6 to 12 atoms): 267 to 291 s each on 16 vCPUs (AMD EPYC)."]}